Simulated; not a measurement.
{"material": "amorphous Ge₃₀Sb₁₉Si₉Se₄₂", "family": "chalcogenide glasses", "design": {"Ge": 30, "As": 0, "Sb": 19, "Si": 9, "Ga": 0, "chalcogens": {"Se": 100}}, "nominal_atomic_percent": {"Ge": 30, "Sb": 19, "Si": 9, "Se": 42.0}, "method": "A learned potential (a NEP fitted to r²SCAN-D3) cooled 16 melts of about 400 atoms from 1400 K at 0.5 K/ps in LAMMPS. The melts were cooled under 0.1 GPa, which was then released. The densities and neighbours are the potential's, at 300 K, over the 16 that stayed amorphous. The mean coordination counts an atom's neighbours, which lie within 1.18 times the sum of the covalent radii. The neighbours are counted in the same way. The rest are means over small cells, which the potential quenched faster. r²SCAN-D3 in the DFT code relaxed the atoms without spin, in a cell whose volume the potential had set, and HSE06 was run on the result. A gap lies between a cell's highest filled and lowest empty levels at Γ. The gap without tail states leaves about four orbitals per hundred atoms out of each band. The formation energy is from the elements' crystals, with no correction. The quench is many orders of magnitude faster than any real melt's, and the glass has no hydrogen or pores, so a deposited film may be denser or lighter. This composition may crystallise or unmix when it is really melted. In tests r²SCAN-D3 lowered the potential's resting cells by 20 to 75 meV/atom, so the potential's structures are approximate.", "check_against_measurements": {"summary": "This method's density was compared with 44 bulk chalcogenide glasses. It was 5% low on average and 12% low at worst, and a change between any two was off by 4.4% (root mean square). Between like glasses of one series it did no better than keeping the volume of an atom constant. The error follows the composition, for a reason that is unchecked. Ge–As–Se glasses with at most 25% Ge and at least 60% Se were 6 to 10% too light and GeS₂ 12%, while selenides with 33 to 40% Ge were within 2%, glasses with Ga within about 3%, and tellurides 0 to 5% too light. The number density is the same quantity over the known mean mass, so it has the same errors. No deposited film was compared, and nor was any gap, formation energy or coordination number.", "properties": {"density": {"bar": "met", "least_change_taken_as_resolved": "13%"}, "number density": {"bar": "met", "least_change_taken_as_resolved": "13%"}}}, "density_g_per_cm3": {"mean": 4.602, "standard_error": 0.011}, "atoms_per_nm3": {"mean": 34.373, "standard_error": 0.083}, "mean_coordination": {"mean": 3.047, "standard_error": 0.005}, "formation_energy_ev_per_atom": {"mean": -0.105, "standard_error": 0.006}, "r2scan_gap_ev": {"mean": 0.544, "standard_error": 0.063}, "r2scan_gap_without_tail_states_ev": {"mean": 1.254, "standard_error": 0.018}, "hse06_gap_ev": {"mean": 0.796, "standard_error": 0.076}, "hse06_gap_without_tail_states_ev": {"mean": 1.59, "standard_error": 0.023}, "each_glass_density_g_per_cm3": [4.526, 4.648, 4.601, 4.579, 4.625, 4.614, 4.669, 4.513, 4.633, 4.57, 4.663, 4.591, 4.578, 4.574, 4.621, 4.62], "neighbours": {"Ge": {"Ge": {"number": 1.352, "distance_angstrom": 2.506}, "Sb": {"number": 0.835, "distance_angstrom": 2.725}, "Si": {"number": 0.067, "distance_angstrom": 2.437}, "Se": {"number": 1.549, "distance_angstrom": 2.477}}, "Sb": {"Ge": {"number": 1.319, "distance_angstrom": 2.725}, "Sb": {"number": 1.344, "distance_angstrom": 2.947}, "Si": {"number": 0.034, "distance_angstrom": 2.628}, "Se": {"number": 0.632, "distance_angstrom": 2.703}}, "Si": {"Ge": {"number": 0.222, "distance_angstrom": 2.437}, "Sb": {"number": 0.071, "distance_angstrom": 2.628}, "Si": {"number": 0.056, "distance_angstrom": 2.368}, "Se": {"number": 3.651, "distance_angstrom": 2.296}}, "Se": {"Ge": {"number": 1.106, "distance_angstrom": 2.477}, "Sb": {"number": 0.286, "distance_angstrom": 2.703}, "Si": {"number": 0.782, "distance_angstrom": 2.296}}}, "small_cells": {"asked": 6, "relaxed": 6, "with_hse06": 6, "whose_relaxation_ended_early": 0, "with_crystalline_order": 0}, "run_times": ["a learned potential's quench at 0.5 K/ps in LAMMPS, 4 melts to a run, 4 runs (400 atoms): 5,969 to 9,394 s each on 4 vCPUs (AMD EPYC).", "a learned potential's quench of 6 small cells in LAMMPS (81 atoms): 335 s on 4 vCPUs (AMD EPYC).", "r²SCAN-D3 relaxation, 6 runs (78 to 84 atoms): 112 to 411 s each on 16 vCPUs (AMD EPYC, Intel Xeon).", "r²SCAN-D3 single point, 6 runs (78 to 84 atoms): 11 to 18 s each on 16 vCPUs (AMD EPYC).", "HSE06 single point, 6 runs (78 to 84 atoms): 24 to 44 s each on 16 vCPUs (AMD EPYC)."]}